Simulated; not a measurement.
{"material": "amorphous SiO₂/largely crystalline HfO₂ with an oxide layer of 75% Sn and 25% Y", "family": "dipole layers between amorphous silica and largely crystalline hafnia", "design": {"dopant": "Sn", "codopant": "Y", "share": 25}, "added_cations_1e14_per_cm2": {"Sn": 5.44, "Y": 1.81}, "method": "Learned potentials made this structure. NEP89 quenched the two films, and PET-MAD relaxed them, and then, with every mass set to 25 u, melted the middle of the stack at 5000 K, held it at 3200 K for 4.5 ps, cooled it to 1400 K in 9 ps and then to 100 K, and relaxed it. r²SCAN at 500 eV (PAW, Γ point, dipole correction) then relaxed it for up to 12 steps, towards 0.12 eV/Å. Atoms tagged 0 stayed where the potentials put them, and those tagged 2 moved as one body. The undoped stacks' and crystalline oxides' values were calculated beforehand in the DFT code, with the same PAW files. A threshold shift is the vacuum step of a blank, which is the same stack with a layer of HfO₂, less this stack's.", "check_against_measurements": "This method missed its check: for six elements, differences between mean shifts were 0.32 V off, where 0.25 was allowed and predicting no change gives 0.44. That supports a large change's direction, and not its size. The other quantities are unchecked. No measured shift was compared for Sn. Measured with Y alone, in other stacks: −0.14 V for 0.1 nm of its oxide, and −0.22 V for 0.7 nm (Zheng et al., IEEE Transactions on Electron Devices, 2022).", "limits": "There is no silicon channel, gate metal or fixed charge, and the layer was put at the interface by hand. The potentials have no explicit long-range electrostatics. PET-MAD's energies favour large dipoles more than r²SCAN's do, so it probably exaggerates differences between layers. The slab's free faces can set its gap. The melt's height is fixed by an assumed volume for each oxide, which the added thickness mostly repeats.", "note": "This is one small glass. Its step scatters from glass to glass by 0.6 to 1.2 V, depending on the layer, so only the mean of many is a prediction. A state's shares are as the DFT code divides it among the atoms, and another division would give other shares.", "zero_of_the_shifts": "The blank only adds HfO₂ to HfO₂, which should shift nothing, yet its vacuum step lies 0.26 ± 0.05 V from that of the stack with no layer, for an unknown cause. So the zero of these shifts is unsure by about that much, and those from the blank were mostly more negative than the measured ones. This layer's mean shift is negative from the blank and positive from the stack with no layer, so the calculation doesn't show which way it moves a threshold.", "threshold_shift_of_all_cells_V": {"mean": -0.056, "standard_error": 0.067, "cells": 123, "mean_from_the_stack_with_no_layer": 0.187}, "r2SCAN": {"vacuum_step_hafnia_less_silica_eV": -1.527, "slab_gap_eV": 2.934, "highest_filled_state_shares": {"O": 0.95, "Si": 0.0, "Hf": 0.05, "Sn": 0.0, "Y": 0.0}, "lowest_empty_state_shares": {"O": 0.6, "Si": 0.02, "Hf": 0.06, "Sn": 0.32, "Y": 0.01}, "threshold_shift_V": -0.117, "largest_force_left_eV_per_angstrom": 0.082, "dopants": {"Sn": {"effective_coordination_number": 4.9, "oxygen_bond_angstrom": 2.032, "share_of_its_oxygens_on_Si": 0.28, "share_of_its_oxygens_on_Hf": 0.64}, "Y": {"effective_coordination_number": 4.48, "oxygen_bond_angstrom": 2.245, "share_of_its_oxygens_on_Si": 0.56, "share_of_its_oxygens_on_Hf": 0.33}}, "Si_O_Si_bridges": 43, "oxygens_on_one_Si": 10, "O_O_bonds": 0}, "structure_from_the_learned_potentials": {"cell_angstrom": [10.5, 10.5, 29.0], "elements": "O Si Si O O Si Si O O Si O O Si O O O O O Si O O O O O O O O O Si O O Si O O O Si Si O O O Si O O O Si O O Si O O Si Si Si O Si O O O O Si O O Si Si Si O Si Si O O O O O O Hf O Hf Hf O O O O Hf Hf O Hf O O O O O O Hf Hf O O Hf Hf O O Hf O O Hf Hf O O O O Hf Hf O O Hf O O Hf O O O O O Hf O O Hf O Hf O Hf O O O O Hf O O O Hf O O O O Hf O O O Sn O O Sn O O O Sn O Y Sn Sn O Y O O O Sn O O", "tags": "01110100000101101000111101010101000000001111011110100011100101011101100111221122212122111222121122112212222111121121112212121211122222121122112111111111111111111111111", "positions_angstrom": [[0.079, 10.281, 7.606], [4.275, 4.418, 10.785], [7.836, 5.876, 10.276], [0.849, 4.034, 9.821], [1.404, 2.57, 7.402], [6.829, 3.63, 9.007], [5.028, 10.358, 6.97], [2.867, 2.865, 5.292], [10.083, 4.404, 7.626], [9.795, 4.608, 6.014], [2.537, 8.238, 8.374], [5.506, 3.694, 9.972], [1.362, 2.436, 5.781], [7.217, 7.371, 10.319], [4.75, 1.203, 10.454], [9.0, 10.304, 5.447], [7.437, 4.944, 11.553], [5.268, 10.115, 8.55], [1.043, 3.939, 8.202], [8.203, 4.44, 5.663], [8.76, 9.094, 9.072], [6.396, 8.25, 13.236], [9.452, 3.319, 12.082], [0.797, 9.079, 10.015], [4.459, 1.349, 6.667], [8.934, 8.704, 11.75], [0.972, 0.906, 5.39], [4.778, 9.348, 11.346], [0.024, 10.211, 5.969], [0.697, 5.284, 12.25], [4.045, 9.175, 6.437], [3.318, 1.546, 11.13], [6.815, 3.069, 7.446], [0.403, 8.743, 5.447], [2.076, 5.134, 7.807], [9.358, 0.05, 8.658], [3.682, 5.298, 8.029], [0.218, 3.483, 5.254], [10.279, 6.094, 5.564], [7.656, 1.917, 5.328], [5.079, 9.127, 12.944], [0.702, 10.38, 12.301], [9.04, 7.878, 15.003], [2.103, 0.882, 10.294], [0.621, 7.326, 6.188], [3.825, 5.45, 9.614], [3.27, 3.158, 11.127], [5.439, 10.29, 10.161], [6.995, 10.099, 10.557], [2.228, 7.192, 5.977], [0.767, 0.041, 10.699], [4.264, 2.882, 6.138], [7.805, 0.562, 6.192], [8.265, 0.832, 7.737], [7.892, 3.345, 11.618], [7.319, 5.184, 8.9], [7.844, 2.841, 10.035], [6.435, 10.212, 6.188], [4.238, 3.925, 7.396], [0.434, 5.411, 10.612], [4.31, 6.599, 7.276], [1.364, 6.64, 10.138], [3.308, 7.849, 6.986], [0.035, 3.94, 13.121], [1.143, 7.845, 9.055], [9.969, 0.76, 9.987], [7.058, 3.302, 5.875], [7.981, 8.798, 10.453], [3.645, 8.485, 13.405], [5.545, 3.432, 5.259], [0.199, 7.421, 7.772], [7.891, 2.555, 16.015], [2.35, 0.868, 15.069], [1.548, 7.271, 19.569], [4.231, 3.773, 22.22], [0.349, 3.775, 23.695], [5.851, 9.101, 19.643], [2.529, 4.826, 16.98], [5.646, 5.528, 21.738], [3.117, 5.522, 21.932], [2.791, 0.271, 23.743], [0.276, 10.087, 16.355], [6.895, 2.022, 23.321], [0.433, 5.52, 19.651], [8.368, 5.523, 21.933], [6.896, 9.021, 23.321], [2.068, 1.691, 18.653], [10.013, 0.254, 19.982], [9.762, 5.254, 17.933], [8.04, 7.271, 23.744], [5.6, 3.776, 23.693], [5.644, 2.025, 21.735], [9.572, 3.863, 16.373], [1.646, 9.02, 23.322], [9.529, 2.144, 17.939], [4.02, 6.064, 17.952], [1.646, 5.521, 23.323], [4.232, 7.273, 22.222], [1.745, 9.47, 18.532], [6.776, 7.25, 19.235], [1.645, 2.022, 23.321], [0.35, 0.275, 23.694], [1.83, 4.44, 18.894], [9.483, 3.772, 22.221], [9.482, 7.274, 22.221], [0.349, 7.277, 23.697], [0.395, 2.026, 21.737], [9.794, 4.415, 14.475], [9.53, 7.13, 20.142], [6.21, 3.726, 16.772], [5.212, 5.625, 19.559], [3.118, 9.022, 21.933], [1.234, 8.215, 14.194], [7.804, 1.032, 17.72], [8.041, 0.271, 23.743], [9.889, 3.764, 20.166], [0.229, 8.16, 15.998], [4.391, 3.786, 20.055], [2.79, 7.269, 23.745], [3.117, 2.024, 21.932], [5.444, 2.728, 15.056], [8.367, 9.023, 21.933], [3.036, 7.831, 18.18], [2.792, 3.772, 23.746], [4.955, 8.82, 17.864], [9.481, 0.273, 22.22], [4.558, 0.306, 19.976], [4.217, 2.054, 18.942], [3.991, 0.926, 17.185], [4.231, 0.273, 22.22], [5.599, 0.277, 23.693], [0.397, 5.527, 21.738], [8.368, 2.024, 21.931], [5.599, 7.276, 23.696], [0.078, 8.77, 19.506], [0.396, 9.026, 21.737], [1.674, 6.817, 16.877], [4.194, 3.583, 17.283], [6.896, 5.521, 23.322], [5.646, 9.026, 21.738], [4.333, 7.486, 20.071], [6.686, 4.813, 18.554], [8.041, 3.771, 23.745], [0.282, 2.078, 19.546], [6.257, 2.178, 18.176], [9.45, 5.912, 10.277], [5.239, 10.377, 14.096], [4.89, 9.961, 16.181], [3.264, 1.025, 12.675], [7.395, 10.156, 19.028], [8.117, 6.407, 18.03], [9.516, 8.028, 17.785], [4.158, 5.267, 12.154], [7.71, 5.188, 16.367], [8.257, 8.904, 13.572], [1.302, 3.039, 13.368], [2.683, 6.355, 13.336], [2.097, 9.966, 13.638], [6.879, 1.525, 14.359], [3.024, 5.005, 14.947], [3.179, 2.796, 14.248], [1.044, 3.575, 16.421], [3.058, 9.072, 16.269], [6.947, 2.539, 12.633], [2.016, 0.328, 17.019], [6.782, 0.147, 16.184], [8.327, 0.323, 13.852]]}, "structure_after_r2SCAN": {"cell_angstrom": [10.5, 10.5, 29.0], "elements": "O Si Si O O Si Si O O Si O O Si O O O O O Si O O O O O O O O O Si O O Si O O O Si Si O O O Si O O O Si O O Si O O Si Si Si O Si O O O O Si O O Si Si Si O Si Si O O O O O O Hf O Hf Hf O O O O Hf Hf O Hf O O O O O O Hf Hf O O Hf Hf O O Hf O O Hf Hf O O O O Hf Hf O O Hf O O Hf O O O O O Hf O O Hf O Hf O Hf O O O O Hf O O O Hf O O O O Hf O O O Sn O O Sn O O O Sn O Y Sn Sn O Y O O O Sn O O", "tags": "01110100000101101000111101010101000000001111011110100011100101011101100111221122212122111222121122112212222111121121112212121211122222121122112111111111111111111111111", "positions_angstrom": [[0.079, 10.281, 7.606], [4.292, 4.385, 10.76], [7.826, 5.863, 10.223], [0.852, 4.028, 9.812], [1.404, 2.57, 7.402], [6.823, 3.626, 8.977], [5.028, 10.358, 6.97], [2.867, 2.865, 5.292], [10.083, 4.404, 7.626], [9.795, 4.608, 6.014], [2.537, 8.238, 8.374], [5.505, 3.662, 9.939], [1.362, 2.436, 5.781], [7.189, 7.348, 10.257], [4.784, 1.18, 10.456], [9.0, 10.304, 5.447], [7.454, 4.904, 11.488], [5.268, 10.115, 8.55], [1.043, 3.939, 8.202], [8.203, 4.44, 5.663], [8.751, 9.09, 9.033], [6.341, 8.132, 13.136], [9.461, 3.252, 11.94], [0.784, 9.087, 9.994], [4.459, 1.349, 6.667], [8.947, 8.608, 11.676], [0.972, 0.906, 5.39], [4.752, 9.258, 11.223], [0.024, 10.211, 5.969], [0.667, 5.25, 12.18], [4.045, 9.175, 6.437], [3.322, 1.51, 11.061], [6.815, 3.069, 7.446], [0.403, 8.743, 5.447], [2.076, 5.134, 7.807], [9.358, 0.05, 8.658], [3.682, 5.298, 8.029], [0.218, 3.483, 5.254], [10.279, 6.094, 5.564], [7.656, 1.917, 5.328], [5.039, 9.024, 12.813], [0.671, 10.42, 12.237], [8.981, 7.714, 14.846], [2.111, 0.877, 10.199], [0.621, 7.326, 6.188], [3.829, 5.435, 9.612], [3.288, 3.125, 11.112], [5.456, 10.266, 10.14], [7.002, 10.062, 10.572], [2.228, 7.192, 5.977], [0.767, 0.064, 10.644], [4.264, 2.882, 6.138], [7.805, 0.562, 6.192], [8.265, 0.832, 7.737], [7.9, 3.301, 11.522], [7.298, 5.178, 8.855], [7.846, 2.809, 9.95], [6.435, 10.212, 6.188], [4.238, 3.925, 7.396], [0.413, 5.418, 10.555], [4.31, 6.599, 7.276], [1.364, 6.648, 10.131], [3.308, 7.849, 6.986], [0.029, 3.87, 12.98], [1.141, 7.852, 9.046], [9.96, 0.78, 9.967], [7.058, 3.302, 5.875], [7.977, 8.759, 10.401], [3.598, 8.41, 13.266], [5.545, 3.432, 5.259], [0.199, 7.421, 7.772], [7.828, 2.469, 15.782], [2.264, 0.815, 14.897], [1.468, 7.193, 19.316], [4.135, 3.697, 21.929], [0.253, 3.7, 23.403], [5.779, 9.023, 19.375], [2.46, 4.732, 16.763], [5.55, 5.452, 21.446], [3.021, 5.447, 21.641], [2.695, 0.196, 23.451], [0.206, 10.005, 16.124], [6.798, 1.946, 23.029], [0.358, 5.446, 19.385], [8.272, 5.447, 21.641], [6.799, 8.945, 23.029], [2.024, 1.599, 18.435], [9.943, 0.196, 19.682], [9.719, 5.202, 17.644], [7.944, 7.195, 23.453], [5.504, 3.7, 23.401], [5.548, 1.95, 21.444], [9.529, 3.752, 16.168], [1.55, 8.944, 23.03], [9.474, 2.07, 17.68], [3.94, 5.971, 17.694], [1.549, 5.446, 23.031], [4.136, 7.197, 21.93], [1.671, 9.379, 18.275], [6.695, 7.166, 18.96], [1.549, 1.946, 23.029], [0.254, 0.2, 23.402], [1.73, 4.312, 18.664], [9.386, 3.697, 21.929], [9.386, 7.198, 21.929], [0.253, 7.201, 23.405], [0.299, 1.951, 21.445], [9.761, 4.364, 14.306], [9.434, 7.045, 19.848], [6.145, 3.642, 16.523], [5.148, 5.544, 19.29], [3.022, 8.946, 21.641], [1.166, 8.144, 13.983], [7.753, 0.947, 17.497], [7.945, 0.196, 23.452], [9.783, 3.701, 19.877], [0.184, 8.076, 15.794], [4.312, 3.719, 19.773], [2.694, 7.194, 23.454], [3.021, 1.948, 21.64], [5.382, 2.602, 14.845], [8.271, 8.947, 21.641], [2.97, 7.74, 17.936], [2.695, 3.696, 23.454], [4.913, 8.697, 17.587], [9.385, 0.198, 21.928], [4.49, 0.204, 19.696], [4.183, 1.975, 18.7], [3.94, 0.838, 16.958], [4.134, 0.198, 21.928], [5.503, 0.201, 23.402], [0.3, 5.451, 21.446], [8.271, 1.948, 21.639], [5.503, 7.2, 23.404], [0.003, 8.704, 19.248], [0.3, 8.95, 21.445], [1.604, 6.723, 16.644], [4.124, 3.49, 17.018], [6.8, 5.446, 23.03], [5.55, 8.95, 21.446], [4.251, 7.41, 19.787], [6.637, 4.721, 18.323], [7.945, 3.696, 23.453], [0.227, 2.035, 19.282], [6.201, 2.1, 17.938], [9.439, 5.924, 10.204], [5.208, 10.298, 13.916], [4.831, 9.883, 15.968], [3.245, 0.931, 12.576], [7.327, 10.077, 18.794], [8.059, 6.332, 17.774], [9.436, 7.966, 17.536], [4.207, 5.23, 12.125], [7.628, 5.107, 16.13], [8.2, 8.786, 13.462], [1.277, 2.952, 13.202], [2.645, 6.3, 13.185], [2.061, 9.89, 13.508], [6.839, 1.412, 14.181], [2.943, 4.915, 14.762], [3.142, 2.726, 14.114], [0.994, 3.435, 16.212], [2.992, 9.002, 16.036], [6.958, 2.474, 12.511], [1.941, 0.269, 16.811], [6.726, 0.053, 15.991], [8.287, 0.203, 13.707]]}, "run_times": ["melt and quench of 2 cells with the learned potential PET-MAD, 64 runs (167 atoms): 2,192 to 5,399 s each on 4 vCPUs (AMD EPYC, Intel Xeon).", "r²SCAN relaxation, 127 runs (167 atoms): 117 to 1,279 s each on 16 vCPUs (AMD EPYC, Intel Xeon).", "HSE06 single point, 4 runs (167 atoms): 496 to 995 s each on 16 vCPUs (AMD EPYC, Intel Xeon)."]}